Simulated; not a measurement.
{"formula": "Ag2HgSnTe2S2", "space_group": "C2", "property": "point defect", "of": {"defect": "interstitial H"}, "method": {"name": "r²SCAN+rVV10 supercell at one k-point, searched from several starting structures in PBEsol, corrected for its size, and set against HSE06's band edges", "program": "VASP 6.6.1, with our DFT code for the band edges and the permittivity, and pydefect 0.10.1 for the correction", "known_error": "Hydrogen's levels were 0.07 eV from measured ones on average in eight semiconductors; formation energies were 0.5 eV off for Schottky and Frenkel pairs, nearly all in halides, and a like calculation of neutral oxygen vacancies was 0.8 eV off."}, "notes": ["Charges from +1 to −1 were calculated, in a supercell of 48 atoms whose images lie 11.4 Å apart. There, at one mean-value k-point, away from Γ, VASP relaxed twelve defect structures with PBEsol, and then, with r²SCAN+rVV10, the best at each charge that the defect held. A relaxation stops, often at its first step in the second functional, once it is predicted to gain under 4 meV more in the first or 8 meV in the second, and that gain is counted. One that runs out of steps may have up to 50 meV left. The size correction (after Kumagai and Oba) uses a static permittivity of 13.5 to 17.2 by axis, from our DFT code's perturbation theory with r²SCAN. That functional gives this crystal a direct gap of only 0.26 eV, so the permittivity is a rough one, from a coarse k-mesh that avoids the points of high symmetry.", "H₂ is taken as no richer than at 1000 K and 1 bar, and all else is at 0 K. Steam and hydrogen's other gaseous compounds are counted only as solids at 0 K, so in a crystal that hydrogen reduces easily the true formation energy is higher.", "The remaining notes are on the crystal's structure and ground state.", "The ground state's two gaps alone don't show whether spin–orbit coupling has inverted the bands.", "r²SCAN+rVV10 puts Cu's and Ag's filled d levels too high, so such a compound's gap is typically 0.6 to 1.1 eV too narrow, and can close."], "caution": "Some of these results are doubtful; see the notes after them.", "values": {"host_band_gap_eV": 0.65, "stable_charges": [1, 0], "transition_levels": [{"charges": "+1/0", "above_valence_band_eV": 0.65, "below_conduction_band_eV": 0.01, "kind": "shallow donor"}], "formation_energy_with_fermi_level_at_valence_band_top_eV": {"+1": 0.6, "0": 1.24, "-1": 2.42}, "formation_energy_with_fermi_level_in_mid_gap_eV": 0.92, "growth_for_these_energies": {"favours_the_defect": "most", "chemical_potentials_from_elements_at_0_K_eV": {"H": -0.71}, "in_equilibrium_with": ["H₂ gas at 1000 K and 1 bar"]}}, "structure": {"cell": {"a": 13.695, "b": 6.025, "c": 6.037, "beta": 115.1}, "sites": [["Ag", "4c", 0.247, 0, 0.3164], ["Hg", "2a", 0, 0.5451, 0], ["Sn", "2b", 0, 0.0584, 0.5], ["Te", "4c", 0.1405, 0.7852, 0.8666], ["S", "4c", 0.1143, 0.2687, 0.3588]], "relaxed_in": "r²SCAN+rVV10", "starting_structure": "a calculated one from the Open Quantum Materials Database"}, "ground_state": {"method": "r²SCAN+rVV10", "program": "our DFT code", "energy_above_hull_meV_per_atom": 59, "magnetic_order": "none"}, "notes_on_the_results": {"notes": ["Aligned by the mean electrostatic potential, HSE06's valence-band top lies 0.30 eV below r²SCAN+rVV10's, and its conduction-band bottom 0.14 eV above r²SCAN+rVV10's, whose gap is 0.21 eV with the supercell's settings. These values leave out spin–orbit coupling, which narrows the ground state's gap by 0.07 eV. Unless it is said below, a deep level stays put while those edges move, so its depth changes by that edge's shift.", "The level (+1/0) is shallow: no deeper state of its electron was found by a search that began in PBEsol, and a hydrogen-like model with a calculated band mass of 0.1 free-electron masses binds it by under 0.01 eV. No negative state was found to be stable in the gap (though the crossing (+1/−1) lies only 0.26 eV inside the conduction band).", "At a charge of +1, it has 1 S at 1.34 Å, and one Ag atom has moved 1.1 Å away from it.", "At a charge of −1 it or the atoms near it can rearrange, but the best such structure that was found misses being stable by 0.52 eV where it comes nearest: it has 1 Sn at 1.76 Å.", "Only its likeliest places were calculated, so a lower one may have been missed. With so narrow a gap in r²SCAN the bands are far from parabolic, so the band mass is rough, and so is a shallow level's depth. Only the nearest neighbours are listed, so longer bonds may be left out."]}, "run_times": {"this_property": ["Our DFT code, r²SCAN single point, 2 runs (8 atoms): 6 s (48 k-points) and 18 s (200 k-points) on 4 vCPUs (AMD EPYC).", "Our DFT code, r²SCAN single point with band energies (8 atoms, 96 k-points, bands at 194 k-points): 19 s on 16 vCPUs (AMD EPYC).", "Our DFT code, r²SCAN single point with band energies, 3 runs (8 atoms, 96 k-points): from 13 s (bands at 6 k-points) to 19 s (bands at 16 k-points) on 4 vCPUs (AMD EPYC), summing to 48 s.", "Our DFT code, HSE06 single point with band energies, 2 runs (8 atoms, 75 k-points): 2.7 min (bands at 5 k-points) and 2.9 min (bands at 2 k-points) on 16 vCPUs.", "Our DFT code, HSE06 single point (8 atoms, 75 k-points): 60 s on 16 vCPUs (AMD EPYC).", "Our DFT code, r²SCAN single point with band energies (8 atoms, 75 k-points, bands at 4 k-points): 10 s on 4 vCPUs (AMD EPYC 9R45).", "Our DFT code, r²SCAN DFPT permittivity and Born charges with their ground state (8 atoms, 48 k-points): 8.1 min on 4 vCPUs (Intel Xeon 6975P-C).", "Our DFT code, r²SCAN DFPT Γ-point phonons with their ground state (8 atoms, 48 k-points): 46 min on 4 vCPUs (AMD EPYC).", "pydefect, finite-size charge corrections, 13 runs: 2 to 3 s each on 4 vCPUs, summing to 29 s.", "Its runs, timed or not, include those on the perfect crystal, and any on an element, but not those behind its hull of competing phases."]}}